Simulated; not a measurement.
{"formula": "La3Ga2Si2", "space_group": "C2/m", "property": "relaxed structure and formation energy", "method": {"name": "r²SCAN", "program": "dft", "known_error": "On alloys and other crystals with few anions or none in our tests, it missed measured formation enthalpies by 0.05 eV per atom and volumes by 1.5% on average. Its competing phases and elements may have used any of our builds. Put on one zero, their energies agreed within 0.13 meV per atom in nine of ten, but about one magnetic run in fifty ended in another state."}, "notes": ["The hull is built from a list of measured and predicted phases of these elements, in the same method. Most of those were relaxed by a learned potential and then loosely by DFT, which in a few left the potential's cell as it was.", "The states at the Fermi level are averaged over about 0.1 eV.", "A label such as La1 counts that element's sites, in the structure's order.", "The formation energy is relative to double hcp La, α-Ga and diamond Si.", "Our list of phases has no other structure of this formula, so none was compared."], "structure": {"cell": {"a": 11.351, "b": 4.523, "c": 7.26, "beta": 111.38}, "sites": [["La", "2a", 0, 0, 0], ["La", "4i", 0.1748, 0, 0.602], ["Ga", "4i", 0.2896, 0, 0.0896], ["Si", "4i", 0.4893, 0, 0.6675]], "relaxed_in": "r²SCAN", "before_relaxation": {"source": "a calculated one from the Alexandria database", "space_group": "C2/m", "cell": {"a": 11.243, "b": 4.459, "c": 7.573, "beta": 112.88}, "sites": [["La", "2a", 0, 0, 0], ["La", "4i", 0.1802, 0, 0.6199], ["Ga", "4i", 0.3092, 0, 0.0679], ["Si", "4i", 0.4803, 0, 0.6576]]}}, "values": {"formation_energy_eV_per_atom": -0.765, "energy_above_hull_meV_per_atom": 48, "cohesive_energy_eV_per_atom": 4.59, "band_gap_eV": 0.0, "states_at_fermi_level_per_eV_per_atom": 0.42, "unenhanced_sommerfeld_coefficient_mJ_per_K2_per_mol_of_atoms": 0.99, "density_g_per_cm3": 5.86, "volume_Å3_per_atom": 24.79, "magnetic_order": "none", "dimensions_of_bonding": 3, "is_polar": false, "nearest_neighbours_Å": {"Ga–Si": 2.49, "La–Ga": 3.1}, "neighbours": {"La1": "6 Ga (2 at 3.11 and 4 at 3.52 Å) and 4 Si at 3.28 Å", "La2": "3 Ga (2 at 3.10 and 1 at 3.30 Å), 5 Si (2 at 3.12, 2 at 3.24 and 1 at 3.42 Å) and 3 La (2 at 3.47 and 1 at 3.70 Å)", "Ga": "1 Si at 2.49 Å, 2 Ga at 2.60 Å and 6 La at 3.10 to 3.52 Å", "Si": "1 Ga at 2.49 Å, 1 Si at 2.53 Å (Ga–Si–Si 105°) and 7 La at 3.12 to 3.42 Å"}, "lowest_mixture_of_other_formulas": [{"formula": "LaSi", "space_group": "Cmcm", "share_of_atoms": 0.571, "formation_energy_eV_per_atom": -0.809, "structure_is_from": "the Materials Project"}, {"formula": "LaGa2", "space_group": "P6/mmm", "share_of_atoms": 0.429, "formation_energy_eV_per_atom": -0.819, "structure_is_from": "the Materials Project"}], "energy_above_that_mixture_meV_per_atom": 48}, "notes_on_the_results": {"notes": ["DFT reaches this structure both by itself and after a learned potential has taken the relaxation's first steps. No distortion of lower symmetry was looked for, except any that an order of spins or orbitals brings, so the crystal may be unstable against one.", "No lower state came from starting with parallel spins."]}, "run_times": {"relaxation_and_ground_state": ["The learned potential PET-MAD, first guess at the structure, which DFT may not use (7 atoms): 11 s on 4 vCPUs (Intel Xeon).", "r²SCAN single point, 5 runs (7 atoms): from 10 s (200 k-points, light settings) to 22 s (200 k-points, spin-polarised, light settings) on 4 vCPUs (AMD EPYC), summing to 85 s.", "r²SCAN single point (7 atoms, 525 k-points): 10 s on 16 vCPUs (AMD EPYC).", "r²SCAN relaxation, 2 runs (7 atoms, 240 k-points): 16 s (7 steps) and 16 s (9 steps) on 16 vCPUs (AMD EPYC).", "r²SCAN relaxation (7 atoms, 100 k-points, 4 steps): 13 s on 4 vCPUs (AMD EPYC).", "r²SCAN single point with band energies (7 atoms, 288 k-points, bands at 386 k-points): 15 s on 16 vCPUs (AMD EPYC).", "Together these used 22 vCPU-minutes."]}}